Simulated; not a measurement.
{"formula": "C9H24Cl2N2O", "space_group": "P-1", "property": "relaxed structure and formation energy", "method": {"name": "r²SCAN+rVV10", "program": "dft", "known_error": "On molecular and organic crystals with hydrogen in our tests, none with a Hubbard U, it put 14 formation energies 0.1 eV per atom below their measured enthalpies, and made volumes 5% too small, on average. Its competing phases and elements may have used any of our builds. Put on one zero, their energies agreed within 0.13 meV per atom in nine of ten, but about one magnetic run in fifty ended in another state."}, "notes": ["The hull is built from a list of measured and predicted phases of these elements, in the same method. Most of those were relaxed by a learned potential and then loosely by DFT, which in a few left the potential's cell as it was.", "The formation energy leaves out zero-point energy, which matters with so much hydrogen, and in our tests those of compounds rich in N–H bonds lay 0.06 to 0.19 eV per atom below their measured enthalpies.", "The cohesive energy is relative to free atoms, and not to free molecules.", "An organic compound can lie far above the hull and still keep, since its bonds change only over high barriers.", "The groups are judged by their atoms' distances, and leave out bonds to metals.", "A label such as C1 counts that element's sites, in the structure's order.", "The formation energy is relative to graphite, H₂ molecules, O₂ molecules, N₂ molecules and Cl₂ molecules.", "Our list of phases has no other structure of this formula, so none was compared.", "In a crystal of molecules, the gap in r²SCAN+rVV10 was typically 35 to 45% narrower than by G₀W₀ in our tests."], "values": {"formation_energy_eV_per_atom": -0.337, "energy_above_hull_meV_per_atom": 89, "cohesive_energy_eV_per_atom": 4.03, "band_gap_eV": 5.98, "gap_is_direct": true, "least_direct_gap_eV": 5.98, "density_g_per_cm3": 1.23, "volume_Å3_per_atom": 8.77, "magnetic_order": "none", "covalent_groups_of_non_metals_per_formula_unit": {"C9H24N2O": 1}, "dimensions_of_bonding": 0, "is_polar": false, "nearest_neighbours_Å": {"H–O": 0.98, "H–N": 1.04, "C–H": 1.09, "H–Cl": 2.03}, "neighbours": {"C1 and C4": "2 H at 1.09 Å (109° apart), 1 N at 1.48 to 1.49 Å and 1 C at 1.51 to 1.52 Å (N–C–C 109 to 111°)", "C2, C6, C7 and C8": "3 H at 1.09 Å and 1 C at 1.51 to 1.52 Å", "C3 and C9": "1 H at 1.09 Å, 1 N at 1.50 to 1.51 Å and 2 C at 1.51 to 1.52 Å", "C5": "1 H at 1.10 Å, 1 O at 1.42 Å and 2 C at 1.51 and 1.52 Å", "H1, H2, H3, H4, H5, H7, H9, H10, H11, H12, H13, H14, H15, H17, H18, H19, H20, H21 and H22": "1 C at 1.09 to 1.10 Å", "H6, H8, H23 and H24": "1 N at 1.04 to 1.05 Å, facing 1 Cl at 2.03 to 2.20 Å (N–H···Cl 155 to 174°)", "H16": "1 O at 0.98 Å, facing 1 Cl at 2.17 Å (O–H···Cl 165°)", "O": "1 H at 0.98 Å and 1 C at 1.42 Å", "N1 and N2": "2 H at 1.04 to 1.05 Å (105 to 108° apart) and 2 C at 1.48 to 1.51 Å (C–N–C 115 to 116°)", "Cl1": "2 H at 2.03 and 2.04 Å (150° apart)", "Cl2": "1 H at 2.06 Å"}, "lowest_mixture_of_other_formulas": [{"formula": "CH4", "space_group": "I-43m", "share_of_atoms": 0.461, "formation_energy_eV_per_atom": -0.258, "structure_is_from": "the Materials Project"}, {"formula": "NH4Cl", "space_group": "P-43m", "share_of_atoms": 0.316, "formation_energy_eV_per_atom": -0.706, "structure_is_from": "the Materials Project"}, {"formula": "C", "share_of_atoms": 0.145}, {"formula": "H2O", "space_group": "R-3", "share_of_atoms": 0.079, "formation_energy_eV_per_atom": -1.067, "structure_is_from": "the Materials Project"}], "energy_above_that_mixture_meV_per_atom": 89}, "structure": {"cell": {"a": 6.129, "b": 9.804, "c": 11.227, "alpha": 84.61, "beta": 87.54, "gamma": 83.34}, "sites": [["C", "2i", 0.0056, 0.279, 0.0204], ["C", "2i", 0.1192, 0.7945, 0.6458], ["C", "2i", 0.1792, 0.7568, 0.7756], ["C", "2i", 0.1947, 0.2907, 0.8227], ["C", "2i", 0.2282, 0.2852, 0.9561], ["C", "2i", 0.2608, 0.4357, 0.5751], ["C", "2i", 0.3284, 0.8532, 0.819], ["C", "2i", 0.336, 0.1753, 0.5832], ["C", "2i", 0.4039, 0.3077, 0.623], ["H", "2i", 0.0113, 0.7242, 0.6162], ["H", "2i", 0.0371, 0.8998, 0.6343], ["H", "2i", 0.0797, 0.7987, 0.0163], ["H", "2i", 0.0944, 0.6211, 0.9904], ["H", "2i", 0.0814, 0.3811, 0.7945], ["H", "2i", 0.1126, 0.1389, 0.1617], ["H", "2i", 0.0879, 0.431, 0.6013], ["H", "2i", 0.1291, 0.3052, 0.1855], ["H", "2i", 0.1259, 0.1989, 0.801], ["H", "2i", 0.1646, 0.1633, 0.6083], ["H", "2i", 0.2467, 0.9586, 0.8151], ["H", "2i", 0.2688, 0.7889, 0.5894], ["H", "2i", 0.2566, 0.6504, 0.7883], ["H", "2i", 0.2747, 0.4451, 0.4775], ["H", "2i", 0.3144, 0.5275, 0.6076], ["H", "2i", 0.3483, 0.4133, 0.0585], ["H", "2i", 0.3361, 0.1907, 0.984], ["H", "2i", 0.3786, 0.8231, 0.9105], ["H", "2i", 0.3518, 0.1792, 0.4857], ["H", "2i", 0.4763, 0.8524, 0.7615], ["H", "2i", 0.4406, 0.0853, 0.6212], ["H", "2i", 0.4246, 0.6833, 0.4049], ["H", "2i", 0.477, 0.3861, 0.7798], ["H", "2i", 0.4789, 0.7842, 0.2142], ["O", "2i", 0.3299, 0.4043, 0.9735], ["N", "2i", 0.0316, 0.2392, 0.1504], ["N", "2i", 0.4086, 0.3003, 0.7575], ["Cl", "2i", 0.2298, 0.9351, 0.1777], ["Cl", "2i", 0.3004, 0.4522, 0.2459]], "relaxed_in": "r²SCAN+rVV10", "before_relaxation": {"source": "a measured one from the Crystallography Open Database", "space_group": "P-1", "cell": {"a": 6.24, "b": 10.008, "c": 11.352, "alpha": 86.2, "beta": 88.05, "gamma": 83.31}, "sites": [["C", "2i", 0.0187, 0.274, 0.0164], ["C", "2i", 0.111, 0.7857, 0.6553], ["C", "2i", 0.1661, 0.7559, 0.7836], ["C", "2i", 0.204, 0.2843, 0.8216], ["C", "2i", 0.2344, 0.284, 0.9534], ["C", "2i", 0.2591, 0.4218, 0.5772], ["C", "2i", 0.3085, 0.854, 0.8264], ["C", "2i", 0.3495, 0.1685, 0.584], ["C", "2i", 0.4065, 0.3009, 0.624], ["H", "2i", 0.0186, 0.7223, 0.6322], ["H", "2i", 0.0383, 0.8754, 0.6446], ["H", "2i", 0.0534, 0.7942, 0.0182], ["H", "2i", 0.071, 0.6405, 0.9949], ["H", "2i", 0.0988, 0.3591, 0.7967], ["H", "2i", 0.1123, 0.1553, 0.1542], ["H", "2i", 0.1119, 0.4087, 0.5969], ["H", "2i", 0.1258, 0.2959, 0.1738], ["H", "2i", 0.1497, 0.2013, 0.8032], ["H", "2i", 0.2041, 0.1566, 0.6092], ["H", "2i", 0.233, 0.9433, 0.821], ["H", "2i", 0.2412, 0.7783, 0.6074], ["H", "2i", 0.2421, 0.6646, 0.7931], ["H", "2i", 0.2777, 0.4325, 0.4929], ["H", "2i", 0.294, 0.5012, 0.612], ["H", "2i", 0.3303, 0.415, 0.0413], ["H", "2i", 0.3371, 0.2068, 0.9791], ["H", "2i", 0.3445, 0.8291, 0.9071], ["H", "2i", 0.3615, 0.1691, 0.4994], ["H", "2i", 0.4383, 0.8518, 0.7784], ["H", "2i", 0.4466, 0.0957, 0.6179], ["H", "2i", 0.4474, 0.688, 0.4065], ["H", "2i", 0.4624, 0.3724, 0.7777], ["H", "2i", 0.4926, 0.7733, 0.2183], ["O", "2i", 0.3223, 0.4058, 0.9704], ["N", "2i", 0.0424, 0.239, 0.1447], ["N", "2i", 0.4122, 0.2967, 0.7572], ["Cl", "2i", 0.2377, 0.9385, 0.1764], ["Cl", "2i", 0.3014, 0.4568, 0.2411]]}}, "measured": ["Measured at 298 K: a = 6.240 Å, b = 10.008 Å, c = 11.352 Å, α = 86.20°, β = 88.05° and γ = 83.31° (Hou and Zhao, Acta Crystallographica E, 2010; COD 2226658). The relaxed volume is 5.1% smaller. In the measured cell, the relaxed fractional coordinates put every atom but H within 0.15 Å of its measured place, and every H within 0.31 Å. A measured place of H is often rough, above all where it was found with X-rays, which hardly see H and put it too near the atom that it is bonded to."], "notes_on_the_results": {"notes": ["DFT reaches this structure both by itself and after a learned potential has taken the relaxation's first steps. No distortion of lower symmetry was looked for, except any that an order of spins or orbitals brings, so the crystal may be unstable against one.", "Its volume ends 5% smaller than in the measured structure from which it began. The calculation leaves out thermal and zero-point expansion.", "The strongest bonds, judged by their lengths, form separate C₉H₂₄ON₂ groups and single Cl atoms, and the shortest contact between those is H–Cl at 2.03 Å. Between atoms other than H it is N–Cl at 3.07 Å.", "No moments survive from a start with parallel spins.", "The band gap is direct, at Γ."]}, "run_times": {"relaxation_and_ground_state": ["The learned potential PET-MAD, first guess at the structure, which DFT may not use (76 atoms): 61 s on 4 vCPUs (AMD EPYC).", "r²SCAN+rVV10 single point, 2 runs (76 atoms, 16 k-points, spin-polarised): 14 to 19 s each on 16 vCPUs (AMD EPYC).", "r²SCAN+rVV10 relaxation, 4 runs (76 atoms): from 15 s (12 k-points, 7 steps) to 31 s (16 k-points, 12 steps) on 16 vCPUs (AMD EPYC), summing to 91 s.", "r²SCAN+rVV10 single point with band energies, 2 runs (76 atoms, 16 k-points): 11 s (bands at 15 k-points) and 30 s (bands at 80 k-points) on 16 vCPUs (AMD EPYC).", "Together these used 48 vCPU-minutes."]}}